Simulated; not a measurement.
{"material": "Pm-3m ZrIr₃(111) on Fm-3m Ir(111)", "family": "joints between two conductors", "design": {"substrate": "Ir", "film": "ZrIr3", "fit": 1}, "method": "One abrupt interface between two stoichiometric slabs in vacuum, at 0 K, with the film strained to the substrate. Indices are on the axes of each space group's standard setting. Each crystal was relaxed beforehand in r²SCAN+rVV10 in VASP. The learned potential PET-MAD ranked its faces and endings, and with D3 chose the arrangement, and but for magnetic metals and some other magnets set the film's thinning and inner displacements and each slab's far face, which DFT holds as they are. r²SCAN+rVV10 in our DFT code (PAW, 480 eV, dipole correction) relaxed up to 6 Å on each side of the interface, and the same atoms of each slab alone, for up to three pairs of endings. The values are those of the pair with the highest work of separation less the cost of its two cuts, which is the potential's less what the bare slabs gain in DFT.", "check_against_measurements": {"summary": "The works were compared with published values for 30 pairs. The 6 pairs of solid elements, whose values rest on estimated surface energies, were 0.27 J/m² off (root mean square), but the 24 of a metal on a carbide, nitride or boride, mostly measured as liquid drops and then raised by 28% (the median by which the solid metals' calculated surface energies exceed their liquids' measured surface tensions), were 1.3 J/m² too high on average, and their differences hardly beat predicting none (1.15 against 1.26 J/m²). The work functions of 41 faces, nearly all of elements, were 0.31 eV off, and 0.11 eV too low on average. Works between other compounds, and the distance, are unchecked. About a fifth of the library was added after this comparison: most of its magnets, ordered alloys and semimetals, every crystal of over 24 atoms, and those with Pr, Nd or a noble gas.", "properties": {"work of separation": {"bar": "missed, with an error in a change of 1.18 J/m², against a bar of 0.45 and 1.44 for predicting no change", "least_change_taken_as_resolved": "1.45 J/m²"}, "contact potential": {"bar": "missed, with an error in a change of 0.41 eV, against a bar of 0.30 and 0.82 for predicting no change", "least_change_taken_as_resolved": "0.45 eV"}}}, "warnings": ["Nothing tests how far the two crystals would react in time, or whether this interface could be grown. Other faces, endings or oxygen contents can give very different values."], "substrate": {"formula": "Ir", "space_group": "Fm-3m", "lattice_lengths_A": [3.833, 3.833, 3.833], "face": "(111)", "cells_in_the_ending": 1, "outer_planes_before_relaxing": "Ir, Ir at 2.2 Å", "bare_work_function_eV": 5.63}, "film": {"formula": "ZrIr3", "space_group": "Pm-3m", "lattice_lengths_A": [3.943, 3.943, 3.943], "face": "(111)", "cells_in_the_ending": 1, "outer_planes_before_relaxing": "ZrIr₃, ZrIr₃ at 2.3 Å", "on_the_relaxed_bare_face": "each element's outermost atom lies at a depth of 0.0 Å for Zr and 0.1 Å for Ir", "note": "The lattice lengths are the unstrained crystal's, and the bare levels the strained film's.", "bare_work_function_eV": 4.84}, "fit": "1 cell of ZrIr₃(111) on 4 of Ir(111), with [01-1] along [10-1], in 25.4 Å² and 48 atoms; the film is strained by −2.8% and −2.8% in the plane and +1.4% along its normal", "values": {"work_of_separation_J_per_m2": 5.85, "shortest_distance_across_A": 2.67, "contact_potential_eV": -0.79}, "standard_errors": {}, "definitions": {"work_of_separation_J_per_m2": "The energy to part the interface into two relaxed slabs, with the film still strained.", "shortest_distance_across_A": "The shortest distance between an atom of the substrate and one of the film.", "contact_potential_eV": "The film's work function less the substrate's, on the bare faces that join."}, "search": ["the learned potential PET-MAD, with D3's dispersion, relaxed 32 placings, and has a work of separation of 5.97 J/m² for this one", "ZrIr₃ ends, before relaxing and in one cell of its face, in ZrIr₃, ZrIr₃ at 2.3 Å"], "other_endings": [], "bonding": "shortest distance across 2.67 Å (Ir–Ir, the film's atom first); contacts within 1.17 times their covalent radii and 0.7 Å of both atoms' shortest: Ir–Ir 35.4 per nm² at 2.67–2.74 Å, Zr–Ir 11.8 per nm² at 2.83 Å", "structure": {"cell_A": [[5.42, 0.0, 0.0], [-2.71, 4.694, 0.0], [0.0, 0.0, 38.4]], "symbols": "Ir Ir Ir Ir Ir Ir Ir Ir Ir Ir Ir Ir Ir Ir Ir Ir Ir Ir Ir Ir Ir Ir Ir Ir Zr Ir Ir Ir Zr Ir Ir Ir Zr Ir Ir Ir Zr Ir Ir Ir Zr Ir Ir Ir Zr Ir Ir Ir", "substrate_atoms": 24, "positions_from_the_learned_potential_A": [[1.36, 0.78, 6.83], [0.0, 1.56, 9.0], [0.0, 0.0, 11.2], [1.35, 0.78, 13.43], [-0.0, 1.56, 15.65], [-0.0, 0.0, 17.92], [0.0, 3.13, 6.83], [-1.35, 3.91, 9.0], [-1.36, 2.35, 11.2], [-0.0, 3.13, 13.43], [-1.36, 3.92, 15.65], [4.05, 2.35, 17.83], [4.07, 0.78, 6.83], [2.71, 1.56, 9.0], [2.71, -0.0, 11.2], [4.07, 0.78, 13.43], [2.71, 1.57, 15.59], [2.71, 0.01, 17.83], [2.71, 3.13, 6.83], [1.36, 3.91, 9.0], [1.36, 2.35, 11.2], [2.71, 3.13, 13.43], [1.36, 3.92, 15.65], [1.36, 2.34, 17.83], [2.71, 1.57, 31.57], [-0.0, 1.56, 31.55], [1.36, 3.91, 31.55], [-1.36, 3.92, 31.55], [5.41, 0.0, 29.31], [2.7, 0.0, 29.3], [4.06, 2.35, 29.3], [1.35, 2.35, 29.3], [-0.0, 3.13, 27.0], [2.7, 3.13, 27.0], [1.35, 0.78, 27.0], [4.06, 0.78, 27.0], [2.7, 1.57, 24.72], [-0.0, 1.57, 24.7], [1.35, 3.91, 24.7], [-1.36, 3.91, 24.7], [5.42, 0.0, 22.41], [2.71, 0.0, 22.41], [4.06, 2.35, 22.41], [1.35, 2.35, 22.41], [-0.0, 3.13, 20.17], [2.71, 3.11, 20.09], [1.37, 0.79, 20.09], [4.05, 0.79, 20.09]], "relaxed_positions_A": [[1.36, 0.78, 6.83], [0.0, 1.56, 9.0], [0.0, 0.0, 11.2], [1.35, 0.78, 13.41], [-0.01, 1.57, 15.65], [-0.02, 0.01, 17.92], [0.0, 3.13, 6.83], [-1.35, 3.91, 9.0], [-1.36, 2.35, 11.2], [-0.0, 3.13, 13.42], [-1.36, 3.92, 15.64], [4.04, 2.36, 17.84], [4.07, 0.78, 6.83], [2.71, 1.56, 9.0], [2.71, 0.0, 11.2], [4.07, 0.78, 13.42], [2.7, 1.57, 15.57], [2.69, 0.02, 17.84], [2.71, 3.13, 6.83], [1.36, 3.91, 9.0], [1.36, 2.35, 11.2], [2.71, 3.13, 13.41], [1.35, 3.92, 15.65], [1.34, 2.35, 17.83], [2.71, 1.57, 31.6], [0.0, 1.56, 31.59], [1.36, 3.91, 31.59], [-1.36, 3.91, 31.59], [5.42, -0.0, 29.35], [2.71, 0.0, 29.33], [4.06, 2.35, 29.33], [1.36, 2.35, 29.33], [0.0, 3.13, 27.04], [2.71, 3.13, 27.04], [1.36, 0.78, 27.04], [4.07, 0.78, 27.04], [2.7, 1.57, 24.75], [-0.01, 1.57, 24.72], [1.35, 3.92, 24.72], [-1.36, 3.91, 24.72], [5.41, 0.0, 22.44], [2.7, 0.01, 22.42], [4.05, 2.35, 22.42], [1.35, 2.35, 22.42], [-0.02, 3.14, 20.19], [2.69, 3.13, 20.08], [1.35, 0.8, 20.08], [4.04, 0.8, 20.08]], "largest_force_eV_per_A": 0.022}, "run_times": ["structure search with the learned potential PET-MAD and D3 (48 atoms): 71 s on 16 vCPUs (Intel Xeon).", "r²SCAN+rVV10 relaxation of a slab in our DFT code, 3 runs (24 to 48 atoms): 34 to 142 s each on 16 vCPUs (Intel Xeon).", "r²SCAN+rVV10 single point of a slab in our DFT code, 3 runs (24 to 48 atoms): 52 to 179 s each on 16 vCPUs (Intel Xeon)."]}